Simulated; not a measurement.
{"formula": "MgCdTe2", "space_group": "P-4m2", "property": "point defect", "of": {"defect": "Cd on Mg's site"}, "method": {"name": "DD-RSH-CAM supercell at one k-point, with the atoms held where r²SCAN+rVV10 left them after a search in PBEsol, and corrected for its size", "program": "VASP 6.6.1, with our DFT code for the band gap and the permittivities, and pydefect 0.10.1 for the correction", "known_error": "This sort of defect wasn't checked systematically, but donors' levels deeper than 0.1 eV were 0.4 eV from measured ones on average, and anion vacancies' 0.2 eV."}, "notes": ["Charges from +2 to −2 were calculated, in a supercell of 48 atoms whose images lie 12.1 Å apart. There, at one mean-value k-point, away from Γ, VASP relaxed 16 defect structures with PBEsol, and then, with r²SCAN+rVV10, the best at each charge that the defect held. A relaxation stops, often at its first step in the second functional, once it is predicted to gain under 4 meV more in the first or 8 meV in the second, and that gain is counted. One that runs out of steps may have up to 50 meV left. The size correction (after Kumagai and Oba) uses a static permittivity of 8.6 to 8.7 by axis.", "An electron that might trap itself beside it wasn't sought. Only the nearest neighbours are listed, so longer bonds may be left out.", "The remaining notes are on the crystal's structure and ground state.", "The gap in r²SCAN+rVV10 is typically 20 to 30% too narrow, by our tests.", "With spin–orbit coupling a gap in r²SCAN+rVV10 is usually too narrow, so it needn't be nearer the real one than the gap without."], "values": {"host_band_gap_eV": 2.91, "stable_charges": [0], "transition_levels": []}, "structure": {"cell": {"a": 4.589, "c": 6.454}, "sites": [["Mg", "1a", 0, 0, 0], ["Cd", "1c", 0.5, 0.5, 0.5], ["Te", "2g", 0, 0.5, 0.2445]], "relaxed_in": "r²SCAN+rVV10", "starting_structure": "a calculated one from the Materials Project"}, "ground_state": {"method": "r²SCAN+rVV10", "program": "our DFT code", "energy_above_hull_meV_per_atom": 3, "magnetic_order": "none"}, "notes_on_the_results": {"notes": ["VASP then ran DD-RSH-CAM on two of the defect's structures and on the perfect cell, with the atoms held. Those are the states that were stable in r²SCAN or might become so, and the hybrid hasn't tested any other charge. The valence-band top is the perfect cell's highest level, moved by r²SCAN's step from its k-point to the true top, and the gap of 2.9 eV is DD-RSH-CAM's by our DFT code. These values leave out spin–orbit coupling, which narrows the ground state's gap by 0.25 eV. DD-RSH-CAM's share of exact exchange falls from 100% at short range to 16% at long range, which is the inverse of the crystal's electronic permittivity, and is half way between at 0.4 Å.", "The defect is neutral at every Fermi level, with no level found in the gap. No positive state was found to be stable in the gap (though the crossing (+2/0) lies only 0.09 eV inside the valence band). No negative state was found to be stable in the gap.", "Counting from the valence-band top, the study from r²SCAN+rVV10's energies, in HSE06's gap of 2.4 eV, has no level in the gap.", "At a charge of 0, it has 4 Te at 2.80 Å, where Mg had 4 Te at 2.78 Å."]}, "run_times": {"this_property": ["Our DFT code, r²SCAN DFPT permittivity and Born charges with their ground state (4 atoms, 108 k-points, further k-points of its own for the field's response): 43 s on 4 vCPUs (Intel Xeon 6975P-C).", "Our DFT code, RPA@r²SCAN dielectric matrix at one q-point with its ground state (4 atoms, 4 k-points, 1,220 empty bands, 150 eV screening cutoff): 11 s on 16 vCPUs (Intel Xeon).", "Our DFT code, DD-RSH-CAM single point (4 atoms, 64 k-points): 13 s on 16 vCPUs (Intel Xeon 6975P-C).", "Our DFT code, DD-RSH-CAM's screened stand-in single point with band energies (4 atoms, 64 k-points, bands at 1 k-point): 21 s on 16 vCPUs (AMD EPYC).", "Our DFT code, r²SCAN single point, 2 runs (4 atoms): 6 s (64 k-points) and 6 s (256 k-points) on 4 vCPUs (AMD EPYC).", "Our DFT code, r²SCAN single point with band energies, 3 runs (4 atoms): from 4 s (245 k-points, bands at 4 k-points) to 9 s (64 k-points, bands at 66 k-points) on 4 vCPUs, summing to 19 s.", "Our DFT code, HSE06 single point with band energies (4 atoms, 64 k-points, bands at 1 k-point): 11 s on 16 vCPUs (AMD EPYC).", "Our DFT code, r²SCAN DFPT Γ-point phonons, permittivity and Born charges with their ground state (4 atoms, 108 k-points, further k-points of its own for the field's response): 1.9 min on 4 vCPUs (Intel Xeon Platinum 8259CL).", "pydefect, finite-size charge corrections, 14 runs: 1 to 2 s each on 4 vCPUs, summing to 26 s.", "Its runs, timed or not, include those on the perfect crystal, and the semilocal search for the defect's structures."]}}